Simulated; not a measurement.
{"formula": "CrAu14Al", "space_group": "Amm2", "property": "electric field gradients and quadrupole couplings", "method": {"name": "r²SCAN", "program": "dft", "known_error": "These runs use the DFT code's usual PAW data, as the ground state did."}, "notes": ["The gradients are for atoms at rest. Vzz is the tensor's principal value of largest size. A coupling is the size of eQVzz/h, for the isotope's tabulated quadrupole moment Q (Stone, IAEA, INDC(NDS)-0833, 2021). A site's number counts its element's sites in the structure's order.", "Spin–orbit coupling is left out, which can move the gradients at and beside Au. In our tests it moved some heavy elements' by next to nothing, and Bi's in Bi₂Se₃ by over half.", "The gradients are those of the magnetic state, whose order, uneven filling of the orbitals or slight distortion can give a site a gradient or an asymmetry that the structure's symmetry forbids. Where it makes a site's atoms differ, the largest is given. An NQR line leaves out the hyperfine field of that order, which would split it.", "The remaining notes are on the crystal's structure and ground state.", "r²SCAN puts the magnetic metals Cr, Fe and Co too low in energy beside many of their compounds, so one that has been made can seem unstable, most of all where that element is among its competing phases.", "r²SCAN can give a metal moments that are too large, or that the real one lacks, and can choose the wrong order."], "caution": "Some of these results are doubtful; see the notes after them.", "structure": {"cell": {"a": 8.79, "b": 7.163, "c": 8.827}, "sites": [["Cr", "2a", 0, 0, 0], ["Au", "2b", 0.5, 0, 0.0218], ["Au", "2b", 0.5, 0, 0.5508], ["Au", "4c", 0.2376, 0, 0.2304], ["Au", "4c", 0.2645, 0, 0.7809], ["Au", "4d", 0, 0.2801, 0.2346], ["Au", "4e", 0.5, 0.2245, 0.2871], ["Au", "8f", 0.2295, 0.219, 0.5028], ["Al", "2a", 0, 0, 0.4417]], "relaxed_in": "r²SCAN", "starting_structure": "a calculated one from the Alexandria database"}, "values": {"sites": {"Cr": {"Vzz_1e21_V_per_m2": 0.64, "asymmetry": 0.83, "isotope": "53Cr", "quadrupole_coupling_size_MHz": 2.32, "highest_NQR_line_MHz": 1.28}, "Au1": {"Vzz_1e21_V_per_m2": -9.98, "asymmetry": 0.23, "Vzz_axis": "along c", "isotope": "197Au", "quadrupole_coupling_size_MHz": 132, "highest_NQR_line_MHz": 66.6}, "Au2": {"Vzz_1e21_V_per_m2": 4.48, "asymmetry": 0.4, "Vzz_axis": "along b", "isotope": "197Au", "quadrupole_coupling_size_MHz": 59.3, "highest_NQR_line_MHz": 30.4}, "Au3": {"Vzz_1e21_V_per_m2": -1.85, "asymmetry": 0.05, "Vzz_axis": "at 60° to its shortest bond (to Al)", "isotope": "197Au", "quadrupole_coupling_size_MHz": 24.5, "highest_NQR_line_MHz": 12.2}, "Au4": {"Vzz_1e21_V_per_m2": -4.14, "asymmetry": 0.02, "Vzz_axis": "at 77° to its shortest bond (to Au)", "isotope": "197Au", "quadrupole_coupling_size_MHz": 54.8, "highest_NQR_line_MHz": 27.4}, "Au5": {"Vzz_1e21_V_per_m2": -8.77, "asymmetry": 0.98, "isotope": "197Au", "quadrupole_coupling_size_MHz": 116, "highest_NQR_line_MHz": 66.6}, "Au6": {"Vzz_1e21_V_per_m2": -4.4, "asymmetry": 0.32, "Vzz_axis": "at 75° to its shortest bond (to Au)", "isotope": "197Au", "quadrupole_coupling_size_MHz": 58.2, "highest_NQR_line_MHz": 29.6}, "Au7": {"Vzz_1e21_V_per_m2": 8.44, "asymmetry": 0.68, "Vzz_axis": "towards a neighbouring Al", "isotope": "197Au", "quadrupole_coupling_size_MHz": 112, "highest_NQR_line_MHz": 60.0}, "Al": {"Vzz_1e21_V_per_m2": 1.83, "asymmetry": 0.56, "isotope": "27Al", "quadrupole_coupling_size_MHz": 6.5, "highest_NQR_line_MHz": 1.85}}}, "ground_state": {"method": "r²SCAN", "program": "dft", "energy_above_hull_meV_per_atom": 29, "magnetic_order": "ferromagnetic", "kind_of_order_is_decided_in_this_method": false}, "notes_on_the_results": {"notes": ["At Au2, a coarser mesh of k-points changes the gradient by 6%.", "At Au3, a coarser mesh of k-points changes the gradient by 9%.", "At Au6, a coarser mesh of k-points changes the gradient by 8%.", "By Löwdin's projections in the DFT code, Au1's d orbitals hold 9.78 electrons, and dxy + dx²−y² − (dxz + dyz)/2 − dz² is +0.02, with z along the axis of Vzz; Au5's d orbitals hold 9.72 electrons, and dxy + dx²−y² − (dxz + dyz)/2 − dz² is −0.02, with z along the axis of Vzz; Au7's d orbitals hold 9.73 electrons, and dxy + dx²−y² − (dxz + dyz)/2 − dz² is +0.04, with z along the axis of Vzz. These counts move charge from anions to cations, so they compare only between sites with like neighbours, and to about 0.03 electron. A positive imbalance makes Vzz more positive, but uneven p orbitals, which aren't counted, often outweigh it.", "The gradient at Au1, Au2, Au3, Au4, Au5, Au6 and Au7 is less sure than the known error says. Those of linear gold(I) were 11 to 38% too small, and those of square-planar gold(III) up to 1.9 mm/s off, most of all where the measured one is near zero.", "At Cr and Al, a coarser mesh of k-points may change the gradient by up to a quarter, or by 0.04 × 10²¹ V/m² where it is small.", "Where the asymmetry is near 1, Vzz's sign and axis say little.", "The remaining notes are on the crystal's structure and ground state.", "The crystal's relaxation moved far from the starting structure.", "Started from a learned potential's guess instead, DFT relaxes the crystal into another form, with space group P4/mmm and 17.22 Å³ per atom, which is 6 meV per atom lower, and which the energy above the hull doesn't count."]}, "run_times": {"this_property": ["r²SCAN single point with electric field gradients (16 atoms, 648 k-points, spin-polarised): 99 s on 16 vCPUs (Intel Xeon).", "r²SCAN single point with electric field gradients on a coarser k-mesh as a check (16 atoms, 360 k-points, spin-polarised): 85 s on 16 vCPUs (Intel Xeon).", "r²SCAN single point (16 atoms, 864 k-points, spin-polarised): 2.8 min on 16 vCPUs (AMD EPYC).", "Together these used 94 vCPU-minutes."]}}